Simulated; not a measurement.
{"formula": "Fe2CrTi3(PO4)6", "space_group": "P1", "property": "a calculation that gave no result", "of": {"calculation": "piezoelectricity"}, "method": {"name": "piezoelectricity, for the crystal as relaxed in r²SCAN+U (U = 2.5 eV on Fe, 1 eV on Cr and 1.4 eV on Ti)", "program": "dft"}, "notes": ["Perturbation theory here doesn't take r²SCAN+U with spin. So this calculation moves atoms for the vibrations and the Born charges, and takes the electronic permittivity from HSE06, or failing that from PBEsol. It also repeats the whole in PBEsol, for comparison.", "The remaining notes are on the crystal's structure and ground state.", "In our tests on oxides, the gap in r²SCAN with a U missed measured ones by 0.5 eV on average, and was about as often too wide as too narrow.", "r²SCAN+U can choose the wrong magnetic order, or give one to a crystal that really has none.", "With a U, an order of the d orbitals can distort a crystal far more than it really does."], "caution": "The crystal's structure or ground state is in some doubt; see the notes after the results.", "structure": {"cell": {"a": 8.428, "b": 8.503, "c": 8.503, "alpha": 60.65, "beta": 60.88, "gamma": 60.9}, "sites": [["Fe", "1a", 0, 0, 0], ["Fe", "1a", 0.4968, 0.4983, 0.4992], ["Cr", "1a", 0.639, 0.6397, 0.64], ["Ti", "1a", 0.1444, 0.1458, 0.1462], ["Ti", "1a", 0.3585, 0.3583, 0.3572], ["Ti", "1a", 0.8554, 0.8542, 0.8538], ["P", "1a", 0.0376, 0.4564, 0.7521], ["P", "1a", 0.2523, 0.9543, 0.5466], ["P", "1a", 0.4543, 0.7526, 0.0346], ["P", "1a", 0.5479, 0.2516, 0.9554], ["P", "1a", 0.7521, 0.0359, 0.4549], ["P", "1a", 0.9526, 0.5455, 0.2528], ["O", "1a", 0.0049, 0.3827, 0.1853], ["O", "1a", 0.0605, 0.2615, 0.9148], ["O", "1a", 0.0888, 0.9327, 0.7415], ["O", "1a", 0.1083, 0.5122, 0.316], ["O", "1a", 0.1838, 0.0055, 0.3839], ["O", "1a", 0.2344, 0.4503, 0.593], ["O", "1a", 0.2564, 0.9138, 0.0589], ["O", "1a", 0.3135, 0.1108, 0.5128], ["O", "1a", 0.3854, 0.1817, 0.0067], ["O", "1a", 0.4106, 0.7594, 0.5555], ["O", "1a", 0.4498, 0.5923, 0.2282], ["O", "1a", 0.4885, 0.6949, 0.8766], ["O", "1a", 0.5137, 0.3123, 0.1116], ["O", "1a", 0.5535, 0.4116, 0.7617], ["O", "1a", 0.5932, 0.2305, 0.4472], ["O", "1a", 0.6129, 0.8266, 0.9857], ["O", "1a", 0.6943, 0.8776, 0.4881], ["O", "1a", 0.7444, 0.0887, 0.935], ["O", "1a", 0.7559, 0.5526, 0.4115], ["O", "1a", 0.8243, 0.9867, 0.6143], ["O", "1a", 0.8804, 0.4901, 0.6915], ["O", "1a", 0.9142, 0.0617, 0.2588], ["O", "1a", 0.9334, 0.7391, 0.0884], ["O", "1a", 0.9881, 0.6153, 0.8235]], "relaxed_in": "r²SCAN+U (U = 2.5 eV on Fe, 1 eV on Cr and 1.4 eV on Ti)", "starting_structure": "a calculated one from the Materials Project"}, "ground_state": {"method": "r²SCAN+U", "program": "dft", "energy_above_hull_meV_per_atom": 4, "magnetic_order": "ferrimagnetic", "kind_of_order_is_decided_in_this_method": false}, "notes_on_the_results": {"notes": ["Under a small strain the magnetic atoms' orbitals changed their filling, so the response couldn't be followed.", "The remaining notes are on the crystal's structure and ground state.", "The crystal's structure is within 0.1 Å of space group R3.", "The crystal's relaxation began in space group R3 with 36 atoms in the primitive cell, and didn't keep that symmetry.", "The magnetic order is undecided, since the lowest states are too close to rank with confidence."]}, "run_times": {"this_calculation": ["r²SCAN+U finite-difference Γ-point phonons with their ground state (36 atoms, 108 k-points, spin-polarised): 8.8 h on 16 vCPUs (Intel Xeon).", "r²SCAN+U single point with Berry-phase polarisation, 221 runs (36 atoms, spin-polarised): from 1.8 min (5×5×5 k-mesh) to 12 min (6×6×6 k-mesh) on 16 vCPUs, summing to 16 h.", "HSE06 single point (36 atoms, 3×3×3 k-mesh, spin-polarised): 5.0 h on 16 vCPUs (Intel Xeon).", "HSE06 DFPT permittivity and Born charges with their ground state, with its SCF unconverged (36 atoms, 3×3×3 k-mesh, spin-polarised): 2.3 min on 32 vCPUs (Intel Xeon).", "HSE06 DFPT permittivity and Born charges with their ground state (36 atoms, 3×3×3 k-mesh, spin-polarised): 5.9 h on 32 vCPUs (Intel Xeon).", "Together these used 671 vCPU-hours."]}}